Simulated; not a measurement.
{"formula": "Nb5Ru4Si4", "space_group": "I4/m", "property": "Bader charges", "method": {"name": "r²SCAN, with Bader's analysis of the density", "program": "our DFT code", "known_error": "In our tests on over 100 crystals, our DFT code's and VASP's mean charges of an element differed by 0.01 e in the median, and by about 0.3 e at most, in perchlorates, where our DFT code's match a calculation with all the electrons."}, "notes": ["Sites are numbered by element in the order of the structure's list, and are given only where an element's atoms differ by 0.05 e or more.", "A Bader charge is not an oxidation state: in a salt it's usually smaller, and in an alloy it also counts how the atoms share the space.", "Our own script averages the atoms' charges, and gives any maximum of the density on a bond between two like atoms of a non-metal or metalloid to those atoms.", "Electrons between the atoms, as in an electride, count as an atom's unless the density has a maximum there."], "structure": {"cell": {"a": 10.299, "c": 3.699}, "sites": [["Nb", "2a", 0, 0, 0], ["Nb", "8h", 0.2996, 0.375, 0], ["Ru", "8h", 0.1028, 0.5785, 0], ["Si", "8h", 0.0613, 0.2488, 0]], "relaxed_in": "r²SCAN", "starting_structure": "a calculated one from the Alexandria database"}, "values": {"mean_charges_e": {"Nb": 0.98, "Ru": -0.63, "Si": -0.59}, "charges_of_unlike_sites_e": {"Nb1": 0.64, "Nb2": 1.06}, "mean_basin_volumes_Å3": {"Nb": 15.0, "Ru": 15.5, "Si": 14.8}}, "ground_state": {"method": "r²SCAN", "program": "our DFT code", "energy_above_hull_meV_per_atom": 56, "magnetic_order": "none"}, "run_times": {"this_property": ["Our DFT code, r²SCAN single point with Bader charges (13 atoms, 648 k-points): 25 s on 16 vCPUs (Intel Xeon)."]}}